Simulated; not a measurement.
{"formula": "C32H32N2", "space_group": "P-1", "property": "Bader charges", "method": {"name": "r²SCAN+rVV10, with Bader's analysis of the density", "program": "our DFT code", "known_error": "In our tests on over 100 crystals, our DFT code's and VASP's mean charges of an element differed by 0.01 e in the median, and by about 0.3 e at most, in perchlorates, where our DFT code's match a calculation with all the electrons."}, "notes": ["Sites are numbered by element in the order of the structure's list, and are given only where an element's atoms differ by 0.05 e or more.", "A Bader charge is not an oxidation state: in a salt it's usually smaller, and in an alloy it also counts how the atoms share the space.", "Our own script averages the atoms' charges, and gives any maximum of the density on a bond between two like atoms of a non-metal or metalloid to those atoms.", "The remaining notes are on the crystal's structure and ground state.", "In a crystal of molecules, the gap in r²SCAN+rVV10 was typically 35 to 45% narrower than by G₀W₀ in our tests."], "values": {"mean_charges_e": {"C": 0.05, "H": 0.03, "N": -1.27}, "charges_of_unlike_sites_e": {"C1": -0.01, "C2": 0.41, "C3": 0.37, "C4": -0.02, "C5": -0.06, "C6": -0.05, "C7": -0.05, "C8": 0.4, "C9": -0.05, "C10": 0.02, "C11": -0.05, "C12": 0.03, "C13": -0.04, "C14": -0.05, "C15": -0.05, "C16": -0.04, "H1": 0.02, "H2": 0.02, "H3": 0.04, "H4": 0.05, "H5": 0.03, "H6": 0.05, "H7": 0.02, "H8": 0.03, "H9": 0.03, "H10": 0.04, "H11": 0.05, "H12": 0.03, "H13": -0.01, "H14": 0.06, "H15": 0.01, "H16": 0.03}, "mean_basin_volumes_Å3": {"C": 10.0, "H": 6.6, "N": 10.7}}, "structure": {"cell": {"a": 7.4, "b": 7.365, "c": 11.28, "alpha": 89.38, "beta": 101.69, "gamma": 112.68}, "sites": [["C", "2i", 0.0048, 0.0777, 0.0425], ["C", "2i", 0.0168, 0.3761, 0.2076], ["C", "2i", 0.1146, 0.3837, 0.7385], ["C", "2i", 0.1352, 0.6907, 0.8994], ["C", "2i", 0.1389, 0.8383, 0.9763], ["C", "2i", 0.1577, 0.1517, 0.1469], ["C", "2i", 0.1639, 0.2963, 0.2268], ["C", "2i", 0.1696, 0.5717, 0.4025], ["C", "2i", 0.2463, 0.002, 0.6183], ["C", "2i", 0.2923, 0.6046, 0.9277], ["C", "2i", 0.2844, 0.0784, 0.5083], ["C", "2i", 0.3176, 0.5206, 0.8122], ["C", "2i", 0.3756, 0.7159, 0.392], ["C", "2i", 0.3963, 0.069, 0.7232], ["C", "2i", 0.4155, 0.7902, 0.2822], ["C", "2i", 0.4723, 0.219, 0.5037], ["H", "2i", 0.0487, 0.2546, 0.7893], ["H", "2i", 0.1316, 0.3282, 0.6537], ["H", "2i", 0.1171, 0.6403, 0.4663], ["H", "2i", 0.1008, 0.8909, 0.6232], ["H", "2i", 0.1837, 0.4411, 0.4447], ["H", "2i", 0.1694, 0.0258, 0.4256], ["H", "2i", 0.2635, 0.8918, 0.0541], ["H", "2i", 0.2763, 0.097, 0.168], ["H", "2i", 0.2479, 0.4867, 0.9894], ["H", "2i", 0.2871, 0.3505, 0.3048], ["H", "2i", 0.2979, 0.736, 0.2009], ["H", "2i", 0.4164, 0.441, 0.833], ["H", "2i", 0.3857, 0.6412, 0.7571], ["H", "2i", 0.365, 0.0116, 0.8091], ["H", "2i", 0.4351, 0.7173, 0.9759], ["H", "2i", 0.5049, 0.2744, 0.4175], ["N", "2i", 0.0174, 0.5107, 0.2921]], "relaxed_in": "r²SCAN+rVV10", "starting_structure": "a measured one from the Crystallography Open Database"}, "ground_state": {"method": "r²SCAN+rVV10", "program": "our DFT code", "energy_above_hull_meV_per_atom": 135, "magnetic_order": "none"}, "notes_on_the_results": {"notes": ["The remaining notes are on the crystal's structure and ground state.", "Its volume ends 7% smaller than in the measured structure from which it began. The calculation leaves out thermal and zero-point expansion."]}, "run_times": {"this_property": ["Our DFT code, r²SCAN+rVV10 single point with Bader charges (66 atoms, 75 k-points): 30 s on 16 vCPUs (AMD EPYC)."]}}